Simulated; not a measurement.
{"formula": "TiO2", "space_group": "P4_2/mnm", "property": "point defect", "of": {"defect": "Pt on Ti's site"}, "method": {"name": "DD-RSH-CAM supercell at one k-point, with the atoms relaxed from where r²SCAN left them after a search in PBEsol, and corrected for its size, with r²SCAN's changes of energy in a larger supercell of 192 atoms", "program": "VASP 6.6.1, with our DFT code for the band gap and the permittivities, and pydefect 0.10.1 for the correction", "known_error": "Only four levels of V to Ni in semiconductors were checked, which were 0.5 eV from measured ones on average and up to 1.2; those tests had no larger supercell, no relaxation in the hybrid and no 4d or 5d guest. This method failed a later check on impurities of many sorts, though it would have passed without the cases in Ge. It missed 6 of 24 measured levels, and we allowed at most a fifth. With each missed one put at a band edge, it was off by 19% of the gap on average, and a guess of mid-gap by 28%. That leaves out 82 more, which it hadn't settled or hadn't been run for. Of the 17 in hosts other than Ge it missed 3, and was off by 14%, against that guess's 25%."}, "notes": ["Charges from +2 to −2 were calculated, in a supercell of 78 atoms whose images lie 9.7 Å apart. There, at one mean-value k-point, away from Γ, VASP relaxed 20 defect structures with PBEsol, and then, with r²SCAN, the best at each charge that the defect held. A relaxation stops, often at its first step in the second functional, once it is predicted to gain under 4 meV more in the first or 8 meV in the second, and that gain is counted. One that runs out of steps may have up to 50 meV left. The size correction (after Kumagai and Oba) uses a static permittivity of over 200.", "Where Pt has a partly filled d or f shell, its levels are less sure, since its starting structures and spins come from semilocal functionals, and a hybrid too can misplace such a shell.", "Each charge's spin was chosen at a k-point that splits degenerate levels, and in PBEsol unless another came close there, so a higher one may be the true one. An electron that might trap itself beside it wasn't sought. Only the nearest neighbours are listed, so longer bonds may be left out.", "Spin–orbit coupling is left out, though it is strong in the 5d shell of Pt, so any level or spin that involves that shell is less sure.", "The remaining notes are on the crystal's structure and ground state.", "A real form can lie above another if it is made at high pressure or temperature. DFT can also misrank two forms, as r²SCAN puts rutile above anatase, and hcp Co above bcc.", "The gap in r²SCAN is typically 20 to 30% too narrow, by our tests."], "caution": "Some of these results are doubtful; see the notes after them.", "structure": {"cell": {"a": 4.597, "c": 2.954}, "sites": [["Ti", "2a", 0, 0, 0], ["O", "4f", 0.3046, 0.3046, 0]], "relaxed_in": "r²SCAN", "starting_structure": "a measured one from the Crystallography Open Database"}, "values": {"host_band_gap_eV": 4.07, "stable_charges": [2, 1, 0, -1, -2], "transition_levels": [{"charges": "+2/+1", "above_valence_band_eV": 0.95, "below_conduction_band_eV": 3.12}, {"charges": "+1/0", "above_valence_band_eV": 0.97, "below_conduction_band_eV": 3.1}, {"charges": "0/-1", "above_valence_band_eV": 3.12, "below_conduction_band_eV": 0.95}, {"charges": "-1/-2", "above_valence_band_eV": 3.54, "below_conduction_band_eV": 0.53}], "capture_of_a_carrier": {"charge_before": 1, "captures": "electron", "zero_phonon_line_eV": 3.1, "relaxation_energy_eV": 1.13, "mean_phonon_energy_meV": 63, "huang_rhys_factor": 17.9, "classical_barrier_to_nonradiative_capture_eV": 0.86, "emission_peak_if_radiative_eV": 1.97, "emission_width_at_300_K_eV": 0.69}}, "ground_state": {"method": "r²SCAN", "program": "our DFT code", "energy_above_hull_meV_per_atom": 14, "magnetic_order": "none"}, "notes_on_the_results": {"notes": ["VASP then relaxed the perfect cell and six of the defect's structures in DD-RSH-CAM, on the same lattice. The perfect cell's atoms moved by up to 0.01 Å, which gained 0.06 eV, and the defect's structures were given the same moves beforehand. The valence-band top is the perfect cell's highest level, moved by r²SCAN's step from its k-point to the true top. The gap of 4.07 eV is DD-RSH-CAM's by our DFT code on r²SCAN's structure, plus the 0.02 eV by which relaxing widened it at the cell's k-point. DD-RSH-CAM's share of exact exchange falls from 100% at short range to 14% at long range, which is the inverse of the crystal's electronic permittivity, and is half way between at 0.3 Å. Where a band edge is made of d levels whose shell isn't full, DD-RSH-CAM's gap can be far too wide: by 1 to 3 eV in the monoxides from MnO to NiO (Liu et al., 2020, J. Phys.: Condens. Matter 32, 015502). In our tests it is 0.7 eV too wide in TiO₂, whose shell is empty, and in LiCoO₂, whose cobalt has no moment, it is 6.5 eV where HSE06 gives 4.2.", "With r²SCAN, VASP also relaxed the states that are stable or nearly so in a larger supercell, of 192 atoms whose images lie 13.0 Å apart, and corrected them likewise. That changed their energies by +0.12 eV at +2, 0.00 eV at +1, −0.01 eV at 0, −0.03 eV at −1 and −0.08 eV at −2. DD-RSH-CAM wasn't run in that cell, and its energies at those charges are given the same changes. A still larger cell might move a level by up to as much again, either way.", "As the Fermi level rises through the gap, the defect's charge goes from +2 to +1, then 0, then −1, then −2. (+2/+1) lies 0.95 eV above the valence-band top and 3.12 eV below the conduction-band bottom. (+1/0) lies 0.97 eV above the valence-band top and 3.10 eV below the conduction-band bottom. (0/−1) lies 3.12 eV above the valence-band top and 0.95 eV below the conduction-band bottom. (−1/−2) lies 3.54 eV above the valence-band top and 0.53 eV below the conduction-band bottom.", "Counting from the valence-band top, the study from r²SCAN's energies, in HSE06's gap of 3.4 eV, has (+2/+1) at 0.63 eV; (+1/0) at 0.79 eV; (0/−1) at 2.70 eV; (−1/−2) at 2.87 eV. That puts (+2/+1) 2.75 eV, (+1/0) 2.59 eV, (0/−1) 0.68 eV and (−1/−2) 0.52 eV below HSE06's conduction-band bottom.", "At a charge of 0, it has 6 O at 2.00 Å, where Ti had 6 O at 1.94 to 1.99 Å. At a charge of −1, with one unpaired electron and 62% of the atoms' spin on one Pt, it has 6 O at 2.02 to 2.13 Å, where Ti had 6 O at 1.94 to 1.99 Å. At a charge of +1, with one unpaired electron and 74% of the atoms' spin on one O, it has 6 O at 1.93 to 2.00 Å, where Ti had 6 O at 1.94 to 1.99 Å. At a charge of −2, it has 6 O at 2.04 to 2.23 Å, where Ti had 6 O at 1.94 to 1.99 Å. At a charge of +2, with two unpaired electrons and 74% of the atoms' spin on two O, it has 6 O at 1.95 to 1.99 Å, where Ti had 6 O at 1.94 to 1.99 Å.", "The defect's own relaxation in DD-RSH-CAM gained 0.65 eV at +2, 0.27 eV at +1, 0.01 eV at 0, 0.12 eV at −1 and 0.21 eV at −2.", "At a charge of +1 the defect can capture an electron from the conduction-band bottom, which frees 3.10 eV. The atoms then move, by 2.2 amu^½ Å in mass-weighted distance, and give 1.13 eV to phonons, so the emission peaks at 1.97 eV. Of that relaxation, 0.30 eV is the correction for the cell's size, mostly for the ions' polarisation beyond it. The motion and its forces are only those within the cell. By the forces that set off that motion, the phonons' mean energy is 63 meV, and so the Huang–Rhys factor is 18. That makes the band 0.63 eV wide at half its height in the cold, and 0.69 eV at 300 K. The two states' parabolas cross 0.86 eV up, which is the classical barrier to capture without light. Any error in DD-RSH-CAM's gap passes into these energies. Stiff modes rule the phonons' mean energy, so the Huang–Rhys factor is a lower bound. This isn't the light of a transition within Pt's own d or f shells, which wasn't calculated. This hybrid's light wasn't checked against measurement.", "The charge +1 is stable by only 0.01 eV, which is within this method's error, so it may not be stable at all.", "The functionals r²SCAN, HSE06 and DD-RSH-CAM agree that this defect can turn positive (a donor level) or negative (an acceptor level), and that it is stable at a charge of +2, +1, 0, −1 and −2. A level counts here however deep it is, and needn't dope the crystal. Of the levels that can be compared, (+2/+1) differs most: r²SCAN, HSE06 and DD-RSH-CAM put it 19%, 11% and 23% of the way up their gaps, and differ by 12% of the gap. These results aren't independent: each hybrid starts from r²SCAN's structures and spins and tries no other charge, and r²SCAN takes HSE06's band edges.", "Across a series of dopants on Ti's site in this crystal, r²SCAN, HSE06 and DD-RSH-CAM mostly agree on the trend of the levels that all three give as values. Among 10 dopants, 41 pairs of those levels have the same charges and lie at least 5% of the gap apart in some functional, and all three put 37 of these pairs in the same order. That leaves out any level that one of them doesn't settle, on which they may agree less. On whether a dopant can turn positive, negative, both or neither anywhere in the gap, they agree for 12 of the 13 whose stable charges all three give.", "The remaining notes are on the crystal's structure and ground state.", "The crystal lies 14 meV per atom above another structure of this formula, a measured one (COD 7206075) in space group I4_1/amd."]}, "run_times": {"this_property": ["Our DFT code, r²SCAN DFPT permittivity and Born charges with their ground state (6 atoms, 216 k-points, further k-points of its own for the field's response): 11 s on 4 vCPUs (AMD EPYC).", "Our DFT code, RPA@r²SCAN dielectric matrix at one q-point with its ground state (6 atoms, 8 k-points, 560 empty bands, 150 eV screening cutoff): 6 s on 4 vCPUs (AMD EPYC).", "Our DFT code, DD-RSH-CAM single point (6 atoms, 200 k-points): 11 s on 16 vCPUs (AMD EPYC).", "Our DFT code, DD-RSH-CAM's screened stand-in single point with band energies (6 atoms, 200 k-points, bands at 3 k-points): 23 s on 16 vCPUs (AMD EPYC).", "Our DFT code, r²SCAN single point (6 atoms, 144 k-points): 5 s on 4 vCPUs (AMD EPYC).", "Our DFT code, HSE06 single point with band energies (6 atoms, 200 k-points, bands at 3 k-points): 17 s on 16 vCPUs (AMD EPYC).", "Our DFT code, r²SCAN single point with band energies (6 atoms, 490 k-points, bands at 4 k-points): 9 s on 4 vCPUs (Intel Xeon).", "Our DFT code, r²SCAN DFPT Γ-point phonons, permittivity and Born charges with their ground state (6 atoms, 216 k-points, further k-points of its own for the field's response): 23 s on 4 vCPUs (AMD EPYC).", "Our DFT code, r²SCAN DFPT Γ-point phonons with their ground state (6 atoms, 882 k-points): 14 s on 16 vCPUs (AMD EPYC).", "pydefect, finite-size charge corrections, 39 runs: 1 to 9 s each on 4 vCPUs, summing to 1.8 min.", "Its runs, timed or not, include those on the perfect crystal, and the semilocal search for the defect's structures."]}}